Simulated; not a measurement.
{"formula": "AgCd2ZnF8", "space_group": "P-1", "property": "effective masses", "method": {"name": "r²SCAN without spin–orbit coupling or phonons, as the bare bands' conductivity masses, averaged over each edge's carriers at 300 K", "program": "The DFT code and BoltzTraP2 26.3.1"}, "notes": ["A carrier's mass is the harmonic mean over directions.", "The distance to the next band is the least at one k-point, among the states within 0.1 eV of the edge.", "The moments are held in their order, which a real crystal may have lost at 300 K. Another order, even of nearly the same energy, can halve or double a heavy mass.", "Values are capped at 50 mₑ. A heavier mass is only rough, and the interpolation's noise can make it far too light.", "The remaining notes are on the crystal's structure and ground state.", "r²SCAN can choose the wrong magnetic order, or give one to a crystal that really has none."], "caution": "Some of these results are doubtful; see the notes after them.", "structure": {"cell": {"a": 4.902, "b": 4.951, "c": 6.961, "alpha": 87.4, "beta": 88.36, "gamma": 88.98}, "sites": [["Ag", "1a", 0, 0, 0], ["Cd", "2i", 0.4907, 0.5008, 0.7414], ["Zn", "1b", 0, 0, 0.5], ["F", "2i", 0.1684, 0.2224, 0.2865], ["F", "2i", 0.1666, 0.1906, 0.7409], ["F", "2i", 0.3119, 0.7323, 0.4937], ["F", "2i", 0.3219, 0.7144, 0.9992]], "relaxed_in": "r²SCAN", "starting_structure": "a calculated one from the Alexandria database"}, "values": {"electron_mass_mₑ": 31, "electron_masses_by_direction_mₑ": {"at 15° from the normal to the ac plane": 14, "at 18° from the normal to the bc plane": "over 50", "at 9° from c": "over 50"}, "electron_density_of_states_mass_mₑ": 15, "effective_density_of_conduction_states_at_300_K_per_cm3": 1.4e+21, "distance_to_the_next_conduction_band_of_its_spin_eV": 2.06, "hole_mass_mₑ": 4.9, "hole_masses_by_direction_mₑ": {"along c": 1.9, "at 2° from [1−10]": 11, "at 3° from [110]": "over 50"}, "hole_density_of_states_mass_mₑ": 9.0, "effective_density_of_valence_states_at_300_K_per_cm3": 6.8e+20, "distance_to_the_next_valence_band_of_its_spin_eV": 0.07}, "ground_state": {"method": "r²SCAN", "program": "dft", "energy_above_hull_meV_per_atom": 47, "magnetic_order": "antiferromagnetic"}, "notes_on_the_results": {"notes": ["Electrons: 14.5 mₑ at 15° from the normal to the ac plane, 54 at 18° from the normal to the bc plane and 120 at 9° from c, with a harmonic mean of 31.3. Their density-of-states mass, with all bands and valleys, is 14.5 mₑ. At the edge's own wavevector, the next band of its spin lies 5.23 eV higher. Among the states within 0.1 eV of the edge, that vertical distance falls to about 2.06 eV.", "Holes: 1.95 mₑ along c, 10.8 at 2° from [1−10] and 190 at 3° from [110], with a harmonic mean of 4.90. Their density-of-states mass, with all bands and valleys, is 9.01 mₑ. At the edge's own wavevector, the next band of its spin lies 0.10 eV lower. Among the states within 0.1 eV of the edge, that vertical distance falls to about 0.07 eV.", "The gap of these bands, 1.07 eV, is well under HSE06's, 2.87, so their edges may be other states than the real ones, or have other shapes.", "The magnetic cell is twice as large as the crystal's primitive cell. That folds the bands, so the next band can be the same one, brought from another wavevector.", "The remaining notes are on the crystal's structure and ground state.", "Without a U, the gap in r²SCAN of a compound with moments on an open d shell can be several times too narrow."], "on_the_method": {"known_error": "We have no test on magnets or on bands as narrow as its electrons' and holes', whose masses depend strongly on the functional, and whose real carriers often hop as small polarons."}}, "run_times": {"this_property": ["r²SCAN single point with band energies, 5 runs (24 atoms, 120 k-points, spin-polarised): from 26 s (bands at 20 k-points) to 2.6 min (bands at 320 k-points) on 16 vCPUs, summing to 7.0 min.", "BoltzTraP2, band interpolation and Boltzmann transport (24 atoms, 12 bands, 366 irreducible k-points): 7 s on 4 vCPUs (AMD EPYC).", "Together these used 1.9 vCPU-hours."]}}